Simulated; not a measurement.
{"material": "amorphous Ta₅₇Ge₄₃ oxide", "family": "optical oxide films and glasses", "design": {"base": "Ta", "second": "Ge", "second_percent": 43, "third": null, "third_percent": 0, "fourth": null, "fourth_percent": 0}, "nominal_atomic_percent": {"Ge": 13.09, "O": 69.56, "Ta": 17.35}, "method": "One cell of this glass, which learned potentials quenched from the melt and DFT then relaxed. One cell's values scatter about the glass's. Springs kept the hot anions from pairing. So fast a quench leaves more disorder than a real glass has, and the composition may really crystallise or unmix. VASP then calculated the cells in r²SCAN+rVV10 at one k-point, without spin. A cell counts as relaxed if no force is over 0.15 eV/Å. A learned potential proposes how the ions follow a strain or a field, and directions in which it slides are pinned. That can leave one cell's modulus a fifth too high. The moduli are Voigt's averages, an upper bound. Neighbours are counted within 1.32 times the cation's usual distance to its three nearest anions, and their means are over the cations. The mean bond length averages each kind of bond's median. The formation energy is from the elements' crystals and molecules, whose runs had their own cutoff and k-meshes, with no correction. The electrons' responses are plain r²SCAN's. The spectrum is of independent electrons on a finer mesh, with the empty bands raised by HSE06's shift. Tauc's line is fitted where α is 30,000 to 200,000 per cm, and no gap is given where it ends well below the cells' lowest transitions. The index is at 633 nm, from ε∞ in a finite field, with that spectrum's dispersion.", "check_against_measurements": {"summary": "Against measurements on dense films and bulk glasses of oxides and oxynitrides, this method's mean error, and its root-mean-square error in a change, were: density 1% low and 5% (45 cases); Young's modulus 18% low and 21% (29 cases); index 1% high and 3% (34 cases); dielectric constant κ 3% low and 37% (76 cases); Tauc gap 13% low and 23% (31 cases, and 1 with no value). Over amorphous materials of all sorts, they were 1% high and 2% for 50 bond lengths, and 1% high and 13% for 53 coordination numbers. No formation energy or thermal conductivity was compared.", "properties": {"density": {"bar": "met", "least_change_taken_as_resolved": "12%"}, "Young's modulus": {"bar": "missed, with an error in a change of 21% (23% among films), against a bar of 11% and 64% for predicting no change", "least_change_taken_as_resolved": "26%"}, "refractive index": {"bar": "missed, with an error in a change of 4.1% among films, against a bar of 3.5% and 19% for predicting no change", "least_change_taken_as_resolved": "7%"}, "dielectric constant κ": {"bar": "missed, with an error in a change of 37% (45% among films), against a bar of 15% and 90% for predicting no change", "least_change_taken_as_resolved": "57%"}, "Tauc gap": {"bar": "missed, with an error in a change of 23%, against a bar of 9% and 39% for predicting no change", "least_change_taken_as_resolved": "26%"}, "mean bond length": {"bar": "missed, with an error in a change of 2.7% among films, against a bar of 2% and 22% for predicting no change", "least_change_taken_as_resolved": "4%"}, "mean coordination number": {"bar": "missed, with an error in a change of 13% (15% among films), against a bar of 10% and 69% for predicting no change", "least_change_taken_as_resolved": "17%"}}}, "atoms_in_the_cell": {"Ge": 13, "O": 71, "Ta": 18}, "density_g_per_cm3": 6.096, "youngs_modulus_gpa": 73.843, "mean_coordination": 5.065, "mean_bond_length_angstrom": 1.888, "formation_energy_ev_per_atom": -2.52, "bulk_modulus_gpa": 53.129, "shear_modulus_gpa": 29.11, "failures": [], "structure_from_the_learned_potential": {"cubic_cell_side_angstrom": 11.404, "positions_angstrom": {"Ge": [[2.67, 1.625, 1.575], [4.696, 9.322, 2.938], [4.856, 2.007, 8.531], [1.13, 5.288, 8.011], [3.17, 0.537, 4.299], [0.071, 11.219, 1.753], [1.025, 0.134, 9.469], [0.782, 5.347, 4.641], [3.974, 8.743, 5.746], [2.488, 0.925, 6.931], [8.714, 7.236, 2.597], [3.717, 7.482, 0.486], [7.826, 10.044, 2.451]], "O": [[3.435, 0.976, 8.437], [9.107, 5.106, 9.306], [8.6, 0.133, 2.769], [2.398, 4.728, 4.686], [8.913, 3.539, 6.605], [9.53, 6.068, 6.02], [10.418, 3.197, 10.368], [7.097, 4.421, 5.102], [11.373, 3.963, 7.844], [1.674, 4.646, 9.685], [0.503, 7.721, 11.149], [2.043, 3.069, 0.882], [4.017, 0.756, 5.839], [4.269, 7.794, 7.183], [4.335, 1.42, 1.157], [7.909, 5.695, 11.291], [10.641, 9.178, 8.145], [1.707, 0.201, 1.221], [6.398, 6.453, 8.634], [4.703, 3.352, 7.464], [8.548, 2.884, 3.769], [2.769, 1.89, 3.313], [8.079, 2.847, 9.303], [4.535, 8.822, 1.278], [9.21, 3.694, 1.301], [0.28, 4.938, 0.646], [8.847, 5.793, 3.507], [0.649, 6.122, 6.237], [8.67, 8.805, 3.365], [11.051, 8.402, 5.521], [10.677, 11.16, 9.622], [1.298, 1.725, 10.1], [7.842, 9.778, 0.725], [5.132, 2.415, 10.164], [6.694, 8.028, 10.407], [6.528, 1.323, 4.957], [6.2, 10.165, 3.096], [2.34, 7.058, 1.393], [10.93, 4.133, 4.545], [5.286, 9.93, 5.9], [4.373, 8.079, 4.149], [10.672, 1.364, 1.857], [1.188, 0.055, 7.716], [4.736, 6.043, 0.544], [10.618, 10.889, 6.04], [9.343, 8.136, 10.305], [1.67, 0.325, 5.25], [6.661, 2.037, 2.28], [8.064, 10.844, 6.658], [6.121, 0.974, 7.866], [8.777, 7.458, 7.872], [8.069, 1.724, 0.265], [10.756, 10.069, 0.657], [8.32, 10.524, 9.194], [2.292, 9.234, 5.68], [6.071, 0.02, 11.009], [2.144, 2.608, 6.515], [6.593, 3.75, 0.206], [9.988, 1.375, 7.852], [2.778, 5.238, 7.376], [5.7, 9.639, 8.87], [10.053, 7.226, 1.507], [3.775, 7.74, 10.155], [1.435, 9.97, 10.104], [0.209, 6.734, 8.499], [4.664, 3.35, 4.773], [5.997, 4.516, 2.682], [7.083, 7.077, 1.938], [3.503, 10.573, 3.302], [0.257, 10.319, 3.297], [0.576, 6.406, 3.271]], "Ta": [[8.527, 3.805, 10.914], [0.867, 3.465, 10.823], [8.812, 1.955, 2.099], [0.442, 6.603, 1.359], [3.393, 3.917, 6.141], [7.071, 9.953, 10.399], [6.37, 3.113, 4.034], [6.365, 5.492, 1.176], [9.661, 3.191, 8.226], [11.002, 9.149, 10.386], [9.705, 10.913, 7.796], [5.162, 7.867, 8.874], [0.546, 10.016, 5.115], [10.535, 7.347, 7.023], [6.346, 0.054, 6.281], [8.169, 6.796, 9.509], [6.006, 1.784, 0.348], [9.081, 4.574, 4.949]]}}, "structure_relaxed_by_dft": {"cubic_cell_side_angstrom": 11.329, "positions_angstrom": {"Ge": [[2.625, 1.649, 1.436], [4.624, 9.265, 2.872], [4.854, 1.944, 8.471], [1.288, 5.353, 8.108], [3.144, 0.584, 4.172], [0.082, 11.133, 1.688], [1.084, 0.152, 9.351], [0.698, 5.167, 4.596], [3.962, 8.655, 5.683], [2.5, 0.9, 6.825], [8.515, 7.148, 2.617], [3.602, 7.44, 0.445], [7.757, 9.957, 2.535]], "O": [[3.471, 0.86, 8.335], [9.195, 5.093, 9.528], [8.598, 0.088, 2.856], [2.34, 4.631, 4.635], [9.176, 4.079, 6.806], [9.461, 6.362, 5.528], [10.326, 3.004, 10.373], [7.067, 4.27, 5.265], [0.217, 3.902, 8.405], [1.974, 4.876, 9.752], [0.237, 7.606, 10.96], [2.005, 3.092, 0.725], [4.007, 0.716, 5.73], [4.28, 7.699, 7.11], [4.304, 1.354, 1.105], [7.797, 5.678, 11.324], [10.489, 9.123, 8.066], [1.681, 0.21, 1.065], [6.404, 6.343, 8.589], [4.659, 3.332, 7.468], [8.462, 2.854, 3.821], [2.714, 1.931, 3.177], [8.02, 2.904, 9.275], [4.455, 8.771, 1.212], [9.198, 3.673, 1.407], [0.183, 4.919, 0.481], [8.545, 5.568, 3.298], [0.462, 5.776, 6.28], [8.517, 8.674, 3.48], [11.203, 8.344, 5.517], [10.645, 11.19, 9.469], [1.414, 1.761, 9.895], [7.821, 9.645, 0.827], [5.158, 2.355, 10.1], [6.536, 7.881, 10.431], [6.498, 1.256, 4.902], [6.102, 10.157, 3.083], [2.141, 7.187, 1.304], [10.752, 3.979, 4.462], [5.296, 9.793, 5.83], [4.303, 7.993, 4.067], [10.637, 1.352, 1.908], [1.199, 0.003, 7.59], [4.53, 5.944, 0.628], [10.519, 10.824, 5.913], [8.978, 8.346, 10.19], [1.635, 0.434, 5.136], [6.634, 1.97, 2.297], [8.025, 10.687, 6.561], [6.146, 0.967, 7.795], [8.845, 7.131, 7.877], [8.082, 1.713, 0.311], [10.649, 10.036, 0.564], [8.281, 10.613, 9.107], [2.352, 9.307, 5.68], [6.167, 11.264, 10.959], [2.135, 2.622, 6.553], [6.54, 3.705, 0.287], [9.856, 1.477, 7.633], [2.843, 5.338, 7.271], [5.819, 9.508, 8.766], [9.86, 7.202, 1.515], [3.706, 7.68, 10.041], [1.4, 9.866, 9.982], [0.357, 6.831, 8.394], [4.617, 3.265, 4.768], [5.918, 4.481, 2.762], [6.858, 7.085, 1.966], [3.407, 10.504, 3.203], [0.31, 10.203, 3.194], [0.489, 6.218, 3.206]], "Ta": [[8.499, 3.787, 10.983], [0.9, 3.538, 10.532], [8.783, 1.903, 2.162], [0.311, 6.536, 1.313], [3.388, 3.914, 6.116], [7.19, 9.763, 10.349], [6.344, 3.043, 4.042], [6.206, 5.451, 1.23], [9.653, 3.205, 8.342], [10.892, 9.133, 10.206], [9.638, 10.903, 7.689], [5.151, 7.774, 8.814], [0.594, 10.015, 5.04], [10.502, 7.253, 6.902], [6.309, 11.321, 6.227], [8.081, 6.711, 9.543], [6.004, 1.692, 0.348], [8.972, 4.618, 4.922]]}}, "run_times": ["melt and quench on the learned potential PET-MAD-S 1.6 (with VASP's single points, to correct its pressure), 6 runs (98 to 102 atoms): 5,612 to 14,751 s each on 4 vCPUs (AMD EPYC, Intel Xeon).", "r²SCAN+rVV10 relaxation in VASP, 6 runs (98 to 102 atoms): 1,117 to 2,859 s each on 16 vCPUs (AMD EPYC, Intel Xeon).", "r²SCAN response to a field in VASP, 4 runs (98 to 102 atoms): 2,785 to 3,146 s each on 16 vCPUs (AMD EPYC, Intel Xeon).", "r²SCAN+rVV10 force constants in VASP, 4 runs (98 to 102 atoms): 1,202 to 2,083 s each on 16 vCPUs (AMD EPYC).", "r²SCAN+rVV10 elastic constants in VASP, 6 runs (98 to 102 atoms): 1,736 to 2,415 s each on 16 vCPUs (AMD EPYC, Intel Xeon).", "HSE06 levels in VASP, 4 runs (98 to 102 atoms): 250 to 414 s each on 16 vCPUs (AMD EPYC, Intel Xeon).", "r²SCAN optical spectrum in VASP, 4 runs (98 to 102 atoms): 761 to 931 s each on 16 vCPUs (AMD EPYC, Intel Xeon).", "r²SCAN response to a field in VASP (again, by damped steps, as the Born charges had missed their sum rule) (98 atoms): 4,878 s on 16 vCPUs (AMD EPYC)."]}